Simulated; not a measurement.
{"formula": "Sr4Ta3VO12", "space_group": "Im-3m", "property": "magnetic ground state among collinear orders", "method": {"name": "r²SCAN+U (U = 1 eV on V)", "program": "dft", "known_error": "On oxides and halides with a U in our tests, it told rightly whether a magnet has a net moment or is an antiferromagnet in 158 of 184, missed measured ordered moments by 0.3 μB on average, and gave an order to 10 of 11 that really have none. Its competing phases and elements may have used any of our builds. Put on one zero, their energies agreed within 0.13 meV per atom in nine of ten, but about one magnetic run in fifty ended in another state."}, "notes": ["The moments are spins alone, and a site's is that within a sphere whose radius is about 0.4 of its atom's shortest bond.", "The values with spin–orbit coupling rest on a further run, with no atom moved and the spins started along c. All the others leave it out."], "caution": "Some of these results are doubtful; see the notes after them.", "values": {"magnetic_order": "ferromagnetic", "kind_of_order_is_decided_in_this_method": true, "net_moment_μB_per_formula_unit": 2.0, "magnetisation_T": 0.09, "site_moments_μB": {"Ta": -0.06, "V": 1.91}, "spin_polarisation_at_fermi_level_percent": -100, "whole_band_gap_of_the_insulating_spin_eV": 1.18, "with_spin_orbit": {"sizes_of_spin_moments_μB": {"V": 1.91}, "net_spin_moment_μB_per_formula_unit": 2.03}, "without_it_on_the_same_k_points": {"sizes_of_spin_moments_μB": {"V": 1.91}, "net_spin_moment_μB_per_formula_unit": 2.0}, "list_of_orders": [{"order": "parallel spins", "energy_meV_per_magnetic_atom": 0}, {"order": "spins opposed in all of the V–V pairs at 6.96 Å", "energy_meV_per_magnetic_atom": 11.6}, {"order": "spins opposed in 1/4 of the V–V pairs at 6.96 Å", "energy_meV_per_magnetic_atom": 43}, {"order": "spins opposed in half of the V–V pairs at 6.96 Å", "energy_meV_per_magnetic_atom": 134}]}, "structure": {"cell": {"a": 8.031}, "sites": [["Sr", "8c", 0.25, 0.25, 0.25], ["Ta", "6b", 0, 0.5, 0.5], ["V", "2a", 0, 0, 0], ["O", "12d", 0.25, 0, 0.5], ["O", "12e", 0.2564, 0, 0]], "relaxed_in": "r²SCAN+U (U = 1 eV on V)", "starting_structure": "a calculated one from the Alexandria database"}, "ground_state": {"method": "r²SCAN+U", "program": "dft", "energy_above_hull_meV_per_atom": 35}, "notes_on_the_results": {"notes": ["By their coarse meshes of k-points, the list's energies can be several meV off.", "The polarisation is averaged over about 0.1 eV, and is negative since it favours the minority spin.", "This is the lowest state found from nine collinear starts. The list's distances and energies, per V, are from rougher runs with fewer k-points, on the structure relaxed from parallel spins. With the full k-points, and relaxed only where that promised a gain, the best other state lies 6.2 meV per V higher. The list leaves out the state without moments, which lies at +1682.", "The electrons with a U may settle in several states, and this is the lowest that a search found in this cell.", "It is a half-metal, with its gap in the majority spin.", "The crystal comes out as a metal with its U, which suits insulators: a U favours moments, and an order of charges or orbitals that would open a gap can be missed."]}}